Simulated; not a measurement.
{"material": "amorphous P₀.₈Si₀.₂O₂.₄ on GaN", "family": "amorphous insulators on GaN and silicon carbide", "design": {"channel": "GaN", "host": "P", "guest": "Si", "share": 0.2, "nitrogen": 0}, "what": "one cell of amorphous P₀.₈Si₀.₂O₂.₄", "formula": "O84P28Si7", "method": "Quenched from the melt with the learned potential PET-MAD, which also gave the vibrations, and relaxed with its cell in r²SCAN (our DFT code). The gap with vibrations is from one snapshot, so its difference from the gap at rest is noisy. A gap is at Γ. It passes over one filled level for every 20 anions, and up to as many empty ones that are spread over fewer than ten atoms. The optical permittivity is from r²SCAN in VASP.", "check_against_measurements": {"summary": "Barriers for holes were compared with 18 photoemission values from three groups, mostly of simple oxides on GaN. A change of insulator within one group's values was 0.63 eV off, against 1.03 eV for predicting no change, but among the metal oxides alone it was hardly better than predicting no change. Barriers for electrons failed the same check (1.6 eV off, no better than no change), and oxynitrides, the interface's own dipole and the other properties are unchecked.", "properties": {"barrier for holes": {"bar": "missed, with an error in a change of 0.63 eV, where 0.5 was allowed and predicting no change gives 1.03", "least_change_taken_as_resolved": "0.65 eV"}}, "failed": {"barrier for electrons": "an error in a change of 1.63 eV, against a bar of 0.50 and 1.60 for predicting no change"}}, "known_limit": "Against 12 measured cases on GaN and SiC, ten of this method's conduction edges were within about 0.8 eV, as often high as low. MgO's was about 3 eV too low, and that of an oxide of Al and Ti 1.5 eV too high. So a change in the barrier for electrons between insulators was no better than predicting none.", "caveats": ["By our own rule, a cell is partly crystallised if its cations' strongest Bragg peak is over half a perfect crystal's. Glassy ones have 0.15 to 0.4 of it, and some lie between.", "The hybrid's gaps of these glasses can miss those of real films by about 2 eV either way. Silica's is 9.9 eV against a measured 8.9 (Afanas'ev and Stesmans, 2000), and MgO's barriers on GaN are 2.3 eV for holes and 0.1 for electrons, against a measured 1.2 and 2.8 (Supardan and colleagues, 2019)."], "quench_ps": 13.8, "partly_crystallised": false, "density_g_cm3": 1.86, "optical_permittivity_zz": 1.921, "gap_ev": {"r2scan": 5.33, "hse06": 6.472, "dielectric_dependent_pbe0": 10.151, "dielectric_dependent_pbe0_with_vibrations": 9.657}, "cations": {"P": {"anions_around": 4.0, "median_bond_angstrom": 1.578}, "Si": {"anions_around": 4.0, "median_bond_angstrom": 1.618}}, "largest_force_left_ev_angstrom": 0.053, "structure_from_learned_potential": {"lattice_angstrom": [[13.261, 0.0, 0.0], [0.0, 13.261, 0.0], [0.0, 0.0, 13.261]], "sites_fractional": [["O", 0.0111, 0.0081, 0.4157], ["O", 0.9258, 0.4621, 0.4974], ["O", 0.0439, 0.5232, 0.641], ["O", 0.8672, 0.5919, 0.6301], ["P", 0.3281, 0.0341, 0.793], ["P", 0.1438, 0.3578, 0.8903], ["P", 0.4675, 0.3439, 0.013], ["P", 0.3826, 0.8305, 0.8258], ["O", 0.9933, 0.2027, 0.3976], ["O", 0.5191, 0.4286, 0.9432], ["O", 0.3514, 0.1229, 0.8703], ["P", 0.218, 0.4148, 0.5085], ["O", 0.5543, 0.731, 0.5756], ["O", 0.9935, 0.2762, 0.6435], ["P", 0.0661, 0.1802, 0.6633], ["Si", 0.2139, 0.6973, 0.7744], ["P", 0.5819, 0.1651, 0.5073], ["O", 0.3857, 0.2941, 0.9376], ["O", 0.1369, 0.8477, 0.9631], ["P", 0.7416, 0.9698, 0.2177], ["O", 0.6684, 0.365, 0.3912], ["P", 0.4094, 0.2251, 0.8419], ["O", 0.8118, 0.9152, 0.7895], ["P", 0.6588, 0.6302, 0.861], ["O", 0.1042, 0.7447, 0.802], ["O", 0.3041, 0.2885, 0.192], ["P", 0.4011, 0.4657, 0.3826], ["O", 0.1714, 0.2309, 0.6699], ["O", 0.3742, 0.7704, 0.9289], ["O", 0.5152, 0.2125, 0.8182], ["O", 0.1309, 0.3508, 0.492], ["O", 0.178, 0.4433, 0.9653], ["O", 0.4789, 0.3843, 0.4119], ["P", 0.917, 0.8638, 0.7614], ["O", 0.8929, 0.5831, 0.8298], ["O", 0.2324, 0.0363, 0.7412], ["O", 0.6227, 0.721, 0.9092], ["O", 0.7252, 0.8851, 0.3025], ["O", 0.1876, 0.3948, 0.7861], ["P", 0.7856, 0.0722, 0.5258], ["Si", 0.8455, 0.5311, 0.9295], ["Si", 0.7253, 0.9463, 0.7097], ["O", 0.0823, 0.5709, 0.0889], ["O", 0.2945, 0.6501, 0.0575], ["O", 0.3888, 0.4518, 0.2623], ["O", 0.8502, 0.4095, 0.9253], ["O", 0.5614, 0.1174, 0.6134], ["O", 0.6945, 0.8491, 0.641], ["Si", 0.1427, 0.4652, 0.0821], ["O", 0.1926, 0.5322, 0.5208], ["Si", 0.2458, 0.3209, 0.7056], ["P", 0.7489, 0.8717, 0.4188], ["O", 0.296, 0.4143, 0.4207], ["O", 0.0715, 0.1294, 0.5546], ["O", 0.5282, 0.9242, 0.5941], ["O", 0.4138, 0.5702, 0.4103], ["O", 0.2388, 0.4679, 0.1562], ["O", 0.8893, 0.276, 0.804], ["P", 0.9927, 0.6436, 0.063], ["P", 0.9929, 0.334, 0.1919], ["O", 0.7986, 0.2607, 0.6397], ["O", 0.8957, 0.4224, 0.6881], ["O", 0.7262, 0.5604, 0.9307], ["P", 0.0648, 0.7902, 0.9051], ["O", 0.1708, 0.184, 0.3283], ["O", 0.3446, 0.9375, 0.863], ["O", 0.4028, 0.4707, 0.7926], ["O", 0.7206, 0.6436, 0.7604], ["O", 0.3987, 0.4155, 0.0799], ["Si", 0.5318, 0.0169, 0.6754], ["O", 0.4224, 0.0348, 0.7223], ["O", 0.9768, 0.9169, 0.6875], ["O", 0.8927, 0.375, 0.1819], ["P", 0.9315, 0.4981, 0.5995], ["P", 0.9983, 0.1042, 0.4643], ["O", 0.9059, 0.5701, 0.0279], ["O", 0.2783, 0.3883, 0.6086], ["P", 0.5924, 0.3858, 0.4686], ["O", 0.8207, 0.7956, 0.4476], ["O", 0.9666, 0.7174, 0.1383], ["O", 0.2597, 0.6331, 0.8691], ["O", 0.6242, 0.9958, 0.7536], ["O", 0.5705, 0.2773, 0.5316], ["P", 0.4744, 0.5081, 0.866], ["P", 0.9267, 0.3211, 0.9081], ["O", 0.9368, 0.2478, 0.9875], ["O", 0.0296, 0.1194, 0.7457], ["P", 0.5972, 0.8305, 0.5721], ["P", 0.8863, 0.3032, 0.6881], ["P", 0.1239, 0.6, 0.5909], ["O", 0.6937, 0.9392, 0.1245], ["O", 0.6384, 0.8639, 0.4615], ["O", 0.079, 0.6881, 0.5454], ["O", 0.7068, 0.1501, 0.4983], ["P", 0.3347, 0.6605, 0.957], ["O", 0.5735, 0.5546, 0.8211], ["O", 0.1675, 0.254, 0.9145], ["P", 0.3294, 0.3936, 0.1784], ["O", 0.026, 0.3839, 0.8767], ["O", 0.4324, 0.5941, 0.9378], ["O", 0.8893, 0.1213, 0.5188], ["O", 0.0696, 0.3718, 0.1094], ["O", 0.1986, 0.6203, 0.6821], ["P", 0.0744, 0.2312, 0.312], ["O", 0.056, 0.3508, 0.2972], ["O", 0.9646, 0.8474, 0.8714], ["O", 0.3442, 0.269, 0.7543], ["O", 0.8006, 0.0556, 0.2517], ["O", 0.8847, 0.7553, 0.7298], ["O", 0.5378, 0.2768, 0.0613], ["O", 0.4805, 0.8323, 0.7773], ["Si", 0.841, 0.6431, 0.7373], ["O", 0.5947, 0.4639, 0.5469], ["O", 0.7823, 0.9849, 0.4496], ["O", 0.296, 0.7868, 0.7568], ["O", 0.5346, 0.1173, 0.4214], ["O", 0.774, 0.0315, 0.6326], ["O", 0.0131, 0.2146, 0.2062], ["O", 0.0252, 0.689, 0.9552]]}, "structure_after_r2scan": {"lattice_angstrom": [[12.977, 0.125, -0.006], [0.125, 13.341, -1.0], [-0.006, -1.0, 12.489]], "sites_fractional": [["O", 0.0211, 0.0021, 0.3597], ["O", 0.9012, 0.4201, 0.4896], ["O", 0.0251, 0.5067, 0.6351], ["O", 0.843, 0.5742, 0.6306], ["P", 0.3381, 0.0332, 0.7981], ["P", 0.1315, 0.3816, 0.922], ["P", 0.4738, 0.3755, 0.0411], ["P", 0.3716, 0.8253, 0.8159], ["O", 0.9989, 0.1991, 0.3747], ["O", 0.5209, 0.4494, 0.9649], ["O", 0.3705, 0.1251, 0.8888], ["P", 0.2371, 0.3653, 0.5098], ["O", 0.5658, 0.7199, 0.5219], ["O", 0.986, 0.2702, 0.6443], ["P", 0.0557, 0.1704, 0.653], ["Si", 0.1989, 0.6905, 0.7648], ["P", 0.5686, 0.1543, 0.4845], ["O", 0.3919, 0.3087, 0.9652], ["O", 0.1363, 0.8753, 0.9616], ["P", 0.8389, 0.8384, 0.151], ["O", 0.6914, 0.3157, 0.3869], ["P", 0.416, 0.2282, 0.86], ["O", 0.8269, 0.9326, 0.7663], ["P", 0.6379, 0.6547, 0.8805], ["O", 0.0866, 0.726, 0.8169], ["O", 0.2855, 0.3408, 0.2079], ["P", 0.4161, 0.4627, 0.4324], ["O", 0.1619, 0.219, 0.6806], ["O", 0.3653, 0.7782, 0.9253], ["O", 0.5227, 0.2213, 0.8255], ["O", 0.1739, 0.2787, 0.4729], ["O", 0.1666, 0.4808, 0.9976], ["O", 0.5186, 0.4057, 0.4088], ["P", 0.9237, 0.8582, 0.7572], ["O", 0.8817, 0.6109, 0.8432], ["O", 0.2399, 0.0428, 0.7462], ["O", 0.5826, 0.7434, 0.9319], ["O", 0.7628, 0.8169, 0.2504], ["O", 0.1812, 0.3954, 0.8112], ["P", 0.785, 0.0577, 0.4824], ["Si", 0.8326, 0.5699, 0.9462], ["Si", 0.7406, 0.9486, 0.6768], ["O", 0.0758, 0.6257, 0.1405], ["O", 0.2621, 0.688, 0.0548], ["O", 0.3859, 0.4909, 0.3141], ["O", 0.8302, 0.4476, 0.928], ["O", 0.5391, 0.1141, 0.5921], ["O", 0.7047, 0.8398, 0.6117], ["Si", 0.1379, 0.516, 0.1255], ["O", 0.1806, 0.4716, 0.5099], ["Si", 0.24, 0.3086, 0.7252], ["P", 0.7737, 0.8498, 0.3744], ["O", 0.336, 0.3721, 0.441], ["O", 0.0683, 0.1203, 0.5307], ["O", 0.5403, 0.9151, 0.5577], ["O", 0.3999, 0.5479, 0.5171], ["O", 0.2406, 0.5273, 0.1992], ["O", 0.8826, 0.2876, 0.8168], ["P", 0.9854, 0.6821, 0.0957], ["P", 0.9892, 0.3838, 0.2327], ["O", 0.7886, 0.2414, 0.6425], ["O", 0.8764, 0.416, 0.6947], ["O", 0.7125, 0.6027, 0.9562], ["P", 0.0571, 0.8066, 0.9184], ["O", 0.1587, 0.1763, 0.2523], ["O", 0.3484, 0.9405, 0.8635], ["O", 0.404, 0.4559, 0.8005], ["O", 0.7027, 0.664, 0.7764], ["O", 0.3995, 0.4548, 0.1128], ["Si", 0.5364, 0.0155, 0.6509], ["O", 0.4328, 0.0194, 0.72], ["O", 0.01, 0.8804, 0.6929], ["O", 0.8967, 0.4444, 0.256], ["P", 0.908, 0.4754, 0.5972], ["P", 0.0007, 0.0986, 0.4246], ["O", 0.9087, 0.5989, 0.0501], ["O", 0.276, 0.368, 0.6289], ["P", 0.6236, 0.3643, 0.4727], ["O", 0.8556, 0.8087, 0.4337], ["O", 0.942, 0.7601, 0.1847], ["O", 0.2606, 0.6303, 0.85], ["O", 0.6393, 0.0097, 0.7244], ["O", 0.5611, 0.269, 0.5211], ["P", 0.4709, 0.5121, 0.8796], ["P", 0.9077, 0.3569, 0.9271], ["O", 0.907, 0.3046, 0.019], ["O", 0.0106, 0.1083, 0.7244], ["P", 0.6116, 0.8176, 0.5287], ["P", 0.8742, 0.2973, 0.693], ["P", 0.107, 0.5592, 0.5653], ["O", 0.802, 0.779, 0.0499], ["O", 0.6598, 0.838, 0.4153], ["O", 0.0621, 0.6207, 0.4917], ["O", 0.6951, 0.1299, 0.4802], ["P", 0.3202, 0.6767, 0.9551], ["O", 0.5668, 0.5603, 0.8333], ["O", 0.1519, 0.2844, 0.9556], ["P", 0.3246, 0.4418, 0.2121], ["O", 0.0132, 0.4101, 0.901], ["O", 0.4174, 0.6038, 0.9571], ["O", 0.8847, 0.1155, 0.4752], ["O", 0.0633, 0.4291, 0.1521], ["O", 0.1789, 0.6131, 0.657], ["P", 0.0702, 0.2393, 0.2862], ["O", 0.0701, 0.3613, 0.3268], ["O", 0.9508, 0.8516, 0.8823], ["O", 0.3365, 0.2557, 0.7752], ["O", 0.8746, 0.9416, 0.1692], ["O", 0.8725, 0.7539, 0.7193], ["O", 0.5501, 0.3217, 0.0944], ["O", 0.4651, 0.8074, 0.7526], ["Si", 0.8235, 0.6506, 0.7424], ["O", 0.6458, 0.439, 0.5676], ["O", 0.7775, 0.9734, 0.384], ["O", 0.27, 0.7864, 0.7532], ["O", 0.5205, 0.1037, 0.3874], ["O", 0.791, 0.0111, 0.5866], ["O", 0.9875, 0.263, 0.1954], ["O", 0.0232, 0.7297, 0.9984]]}, "run_times": ["r²SCAN and HSE06 on the channel's crystal in our DFT code (4 atoms): 11 s on 16 vCPUs (Intel Xeon).", "melt, quench and vibrations of the glass with PET-MAD, 6 runs (119 atoms): 2,525 to 2,698 s each on 4 vCPUs (AMD EPYC).", "r²SCAN relaxation of the glass in our DFT code, 6 runs (119 atoms): 355 to 2,141 s each on 16 vCPUs (AMD EPYC, Intel Xeon).", "levels of the glass in our DFT code, once with HSE06 and twice with dielectric-dependent PBE0, 6 runs (119 atoms): 327 to 801 s each on 16 vCPUs (AMD EPYC, Intel Xeon).", "melt and quench of the insulator on the channel with PET-MAD, 10 runs (296 atoms): 1,515 to 5,559 s each on 16 vCPUs (AMD EPYC).", "r²SCAN relaxation of the stack in our DFT code, 10 runs (386 atoms): 721 to 1,367 s each on 16 vCPUs (AMD EPYC, Intel Xeon)."]}